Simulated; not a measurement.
{"series": "Nb adatoms on Ge(100), with different endings", "what_changes": "the surface's ending", "about": "These values are gathered from the members' own records, and the series may have further members that aren't given here. A pair of members is compared in the methods that have both. The methods disagree on it if two put it in opposite orders, each by more than any stated margin, and it's otherwise too close to tell if one is within that margin. Signs are counted likewise. A percentage is null where the mean size is within the margin. Agreement between methods doesn't show that they're right.", "quantities": [{"quantity": "adsorption energy, in eV", "methods_and_checks": ["Plane-wave PAW in the DFT code. Sites and paths were searched on a learned potential that was corrected to each member's first method, and were converged in every semilocal one, while any hybrid's values are single points. An adsorption energy is from the clean slab and the free atom, and is negative where the atom binds. Against 26 measured adsorption energies of metal atoms, nearly all on metals, r²SCAN+rVV10's median error is 26% (0.53 eV; always guessing the measured median gives 15%), and it binds too strongly in 21. That misses our mark of 10%."], "members": [{"member": "Ge(100)-(2×1), with one H on each dimer atom", "note": "Its own record lists a doubt, and the adatom is only metastable on the surface. A rearranged structure has an adsorption energy of -4.45 eV in r²SCAN+rVV10. Its lowest site has opened a bond of the surface's caps.", "r²SCAN+rVV10": -3.833, "rev-vdW-DF2": -4.69, "PBEsol": -4.919, "HSE06+D3(BJ)": -3.805}, {"member": "bare Ge(100), with buckled dimers (p(2×2))", "note": "Its own record lists a doubt, and the adatom is only metastable on the surface. A rearranged structure has an adsorption energy of -6.13 eV in r²SCAN+rVV10.", "r²SCAN+rVV10": -5.712, "rev-vdW-DF2": -6.025, "PBEsol": -6.514, "HSE06+D3(BJ)": -5.529}], "agreement": {"margin": 0.02, "all methods": {"on_each_member's_sign": {"agree": 2, "disagree": 0}, "on_each_pair's_order": {"agree": 1, "disagree": 0}}, "rev-vdW-DF2 against r²SCAN+rVV10": {"on_each_member's_sign": {"agree": 2, "disagree": 0}, "on_each_pair's_order": {"agree": 1, "disagree": 0}, "mean_difference": -0.585, "mean_absolute_difference_as_percent_of_the_mean_size": 12.3, "mean_absolute_difference_in_changes_between_members_as_percent_of_their_mean_size": 29.0}, "PBEsol against r²SCAN+rVV10": {"on_each_member's_sign": {"agree": 2, "disagree": 0}, "on_each_pair's_order": {"agree": 1, "disagree": 0}, "mean_difference": -0.944, "mean_absolute_difference_as_percent_of_the_mean_size": 19.8, "mean_absolute_difference_in_changes_between_members_as_percent_of_their_mean_size": 15.1}, "HSE06+D3(BJ) against r²SCAN+rVV10": {"on_each_member's_sign": {"agree": 2, "disagree": 0}, "on_each_pair's_order": {"agree": 1, "disagree": 0}, "mean_difference": 0.105, "mean_absolute_difference_as_percent_of_the_mean_size": 2.2, "mean_absolute_difference_in_changes_between_members_as_percent_of_their_mean_size": 8.2}}}]}